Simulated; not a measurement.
{"formula": "BaSrMgTaO6", "space_group": "F-43m", "property": "plasma frequency and Fermi velocity", "method": {"name": "r²SCAN", "program": "The DFT code and BoltzTraP2 26.3.1", "known_error": "In our tests on 28 metals, its plasma frequencies missed the measured ones by 13% in the median and were mostly too high, most of all in the magnets Fe and FeSn, at 1.7 and 2.6 times the measured."}, "notes": ["BoltzTraP2 interpolated the bands from 72 irreducible k-points. The sums over the Fermi surface are at 300 K, without spin–orbit coupling. The plasma frequency is Drude's, unscreened. All electrons are taken to have one mean free path λ, which isn't calculated. Correlations that make electrons heavier are left out.", "These are the figures of the magnetic order that is given, and can change much with that order.", "The remaining notes are on the crystal's structure and ground state.", "r²SCAN can give a metal moments that are too large, or that the real one lacks, and can choose the wrong order."], "caution": "The crystal's structure or ground state is in some doubt; see the notes after the results.", "structure": {"cell": {"a": 8.107}, "sites": [["Ba", "4a", 0, 0, 0], ["Sr", "4b", 0.5, 0.5, 0.5], ["Mg", "4c", 0.25, 0.25, 0.25], ["Ta", "4d", 0.75, 0.75, 0.75], ["O", "24g", 0.5056, 0.25, 0.25]], "relaxed_in": "r²SCAN", "starting_structure": "a calculated one from the Alexandria database"}, "values": {"plasma_frequency_eV": 1.79, "rms_fermi_velocity_1e5_m_per_s": 2.0, "resistivity_times_mean_free_path_1e-16_ohm_m2": 32.0, "spin_polarisation_of_current_percent": -100}, "ground_state": {"method": "r²SCAN", "program": "dft", "energy_above_hull_meV_per_atom": 89, "magnetic_order": "ferromagnetic"}, "notes_on_the_results": {"notes": ["The mean plasma frequency is 0.03 eV for the majority spin and 1.78 eV for the minority spin, which add in squares. In these sums the two spins have 0.00 and 0.41 states per eV and atom. With one relaxation time, the current's spin polarisation is 100%, in favour of the minority spin.", "The remaining notes are on the crystal's structure and ground state.", "The crystal's carriers and moments are those of holes in its anions' p bands. A functional without exact exchange spreads such holes too far, and so can a hybrid on the same symmetric structure. A real crystal would probably trap them, on single anions or in bonds between two, and not be a magnetic metal."]}, "run_times": {"this_property": ["r²SCAN single point with band energies (10 atoms, 9×9×9 k-mesh, bands at 29 k-points, spin-polarised): 29 s on 4 vCPUs (AMD EPYC).", "r²SCAN single point with band energies, 2 runs (10 atoms, 9×9×9 k-mesh, spin-polarised): 13 s (bands at 72 k-points) and 35 s (bands at 320 k-points) on 16 vCPUs (AMD EPYC).", "BoltzTraP2, band interpolation and Boltzmann transport, 2 runs (10 atoms, 12 bands): 6 s (29 irreducible k-points) and 7 s (72 irreducible k-points) on 4 vCPUs (AMD EPYC).", "Together these used 16 vCPU-minutes."]}}